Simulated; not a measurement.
{"formula": "V3Ir", "space_group": "Pm-3n", "property": "relaxed structure and ground state", "method": {"name": "PBE", "program": "VASP 6.6.1", "in_general": "The crystal is relaxed with density functional theory in VASP, a plane-wave PAW code, using PBE, a GGA functional, with spin. DFT starts from a learned potential's guess (PET-MAD or PET-OMat) where that lies near the starting structure, and from the starting structure too where the guess goes far. A few collinear magnetic orders are tried wherever a moment survives, and the relaxation keeps the starting symmetry unless such an order lowers it. All this is at 0 K, for perfectly ordered crystals, without zero-point energy, spin–orbit coupling, a Hubbard U or long-range dispersion forces. VASP gives the energies, forces and stresses, and our own optimiser moves the atoms and the cell, with the stress corrected for the finite cutoff."}, "values": {"volume_Å3_per_atom": 13.68, "density_g_per_cm3": 10.47, "formation_energy_eV_per_atom": -0.502, "band_gap_eV": 0.0, "magnetic_order": "none"}, "structure": {"cell": {"a": 4.783}, "sites": [["V", "6c", 0.25, 0, 0.5], ["Ir", "2a", 0, 0, 0]], "relaxed_in": "PBE", "starting_structure": "a measured one from the Crystallography Open Database", "before_relaxation": {"space_group": "Pm-3n", "cell": {"a": 4.786}, "sites": [["V", "6c", 0.25, 0, 0.5], ["Ir", "2a", 0, 0, 0]]}}, "measured": ["Measured at an unlisted temperature: a = 4.786 Å (Giessen et al., Journal of the Less-Common Metals 13, 62, 1967; COD 1523683). The relaxed volume is 0.2% smaller."], "notes_on_the_results": {"notes": ["Relaxed V₃Ir: space group Pm-3n, 8 atoms in the primitive cell, 13.68 Å³ per atom, 10.47 g/cm³", "Neighbours: V has 10 V (2 at 2.39 and 8 at 2.93 Å) and 4 Ir at 2.67 Å. Ir has 12 V at 2.67 Å [icosahedron].", "Formation energy: −0.502 eV per atom, from bcc V (space group Im-3m) and fcc Ir (space group Fm-3m).", "Magnetism: no moments. No lower state came from starting with parallel or opposed spins.", "Band gap (PBE): none, so it is a metal. The density of states at the Fermi level, averaged over about 0.1 eV, is 0.58 per eV per atom."]}, "run_times": {"this_calculation": ["VASP, PBE single point, 6 runs (8 atoms): from 18 s (256 k-points, light settings) to 73 s (256 k-points, spin-polarised, light settings) on 16 vCPUs, summing to 5.1 min.", "VASP, PBE single point, 3 runs (16 atoms, 128 k-points, spin-polarised, light settings): 2.3 to 4.5 min each on 32 vCPUs, summing to 9.7 min.", "The learned potential PET-OMat, finite-difference Hessian to precondition DFT's relaxation (8 atoms): 12 s on 4 vCPUs (AMD EPYC).", "VASP, PBE relaxation (8 atoms, 256 k-points, 2 steps): 68 s on 16 vCPUs (AMD EPYC).", "VASP, PBE single point with band energies (8 atoms, 500 k-points, bands at 72 k-points): 89 s on 16 vCPUs (AMD EPYC).", "Together these used 7.2 vCPU-hours."]}}